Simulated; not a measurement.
{"formula": "CaW2O(PO4)2", "space_group": "Pnma", "property": "electric field gradients and quadrupole couplings", "method": {"name": "r²SCAN+U (U = 3 eV on W)", "program": "dft", "known_error": "In our tests on 74 crystals, none a known magnet or with a U, 83 quadrupole couplings lay typically 10% from the measured ones, but small ones can be far off, and in four salts with nearly degenerate d orbitals Fe's Mössbauer splittings were mostly 1.6 to 3 times too large."}, "notes": ["The gradients are for atoms at rest. Vzz is the tensor's principal value of largest size. A coupling is the size of eQVzz/h, for the isotope's tabulated quadrupole moment Q (Stone, IAEA, INDC(NDS)-0833, 2021). A site's number counts its element's sites in the structure's order.", "Spin–orbit coupling is left out, which can move the gradients at and beside W. In our tests it moved some heavy elements' by next to nothing, and Bi's in Bi₂Se₃ by over half.", "We haven't compared a gradient at W1 and W2 with measurement, so the known error doesn't cover it.", "The remaining notes are on the crystal's structure and ground state.", "A non-collinear magnetic order, of which none was calculated, may be lower.", "The gap in r²SCAN+U may be too narrow, but a U on Mo or W can also open a gap in a crystal that is really a metal.", "The magnetic orders were compared without spin–orbit coupling, which is strong on W, and can change which is lowest.", "r²SCAN+U can choose the wrong magnetic order, or give one to a crystal that really has none."], "caution": "Some of these results are doubtful; see the notes after them.", "structure": {"cell": {"a": 14.974, "b": 6.677, "c": 7.158}, "sites": [["Ca", "4c", 0.2173, 0.25, 0.0948], ["W", "4a", 0, 0, 0], ["W", "4c", 0.1232, 0.25, 0.6316], ["P", "4c", 0.309, 0.25, 0.593], ["P", "4c", 0.4252, 0.25, 0.1218], ["O", "4c", 0.0659, 0.25, 0.8898], ["O", "4c", 0.2389, 0.25, 0.4324], ["O", "4c", 0.2499, 0.25, 0.7704], ["O", "4c", 0.4783, 0.25, 0.3115], ["O", "4c", 0.4901, 0.25, 0.9621], ["O", "8d", 0.1343, 0.5588, 0.0905], ["O", "8d", 0.1381, 0.5687, 0.6206]], "relaxed_in": "r²SCAN+U (U = 3 eV on W)", "starting_structure": "a calculated one from the Materials Project"}, "values": {"sites": {"Ca": {"Vzz_1e21_V_per_m2": -1.32, "asymmetry": 0.65, "isotope": "43Ca", "quadrupole_coupling_size_MHz": 1.3, "highest_NQR_line_MHz": 0.267}, "W1": {"Vzz_1e21_V_per_m2": -28.9, "asymmetry": 0.65}, "W2": {"Vzz_1e21_V_per_m2": -4.93, "asymmetry": 0.43}, "P1": {"Vzz_1e21_V_per_m2": 1.0, "asymmetry": 0.27}, "P2": {"Vzz_1e21_V_per_m2": 2.68, "asymmetry": 0.95}, "O1": {"Vzz_1e21_V_per_m2": -4.68, "asymmetry": 0.35, "isotope": "17O", "quadrupole_coupling_size_MHz": 2.9, "highest_NQR_line_MHz": 0.849}, "O2": {"Vzz_1e21_V_per_m2": 8.65, "asymmetry": 0.64, "Vzz_axis": "towards a neighbouring P", "isotope": "17O", "quadrupole_coupling_size_MHz": 5.36, "highest_NQR_line_MHz": 1.5}, "O3": {"Vzz_1e21_V_per_m2": 7.87, "asymmetry": 0.75, "Vzz_axis": "towards a neighbouring P", "isotope": "17O", "quadrupole_coupling_size_MHz": 4.87, "highest_NQR_line_MHz": 1.34}, "O4": {"Vzz_1e21_V_per_m2": -9.03, "asymmetry": 0.94, "isotope": "17O", "quadrupole_coupling_size_MHz": 5.59, "highest_NQR_line_MHz": 1.49}, "O5": {"Vzz_1e21_V_per_m2": 10.1, "asymmetry": 0.05, "Vzz_axis": "towards a neighbouring P", "isotope": "17O", "quadrupole_coupling_size_MHz": 6.25, "highest_NQR_line_MHz": 1.87}, "O6": {"Vzz_1e21_V_per_m2": 9.26, "asymmetry": 0.49, "Vzz_axis": "towards a neighbouring P", "isotope": "17O", "quadrupole_coupling_size_MHz": 5.73, "highest_NQR_line_MHz": 1.65}, "O7": {"Vzz_1e21_V_per_m2": 9.39, "asymmetry": 0.52, "Vzz_axis": "towards a neighbouring P", "isotope": "17O", "quadrupole_coupling_size_MHz": 5.81, "highest_NQR_line_MHz": 1.66}}}, "ground_state": {"method": "r²SCAN+U", "program": "dft", "energy_above_hull_meV_per_atom": 60, "magnetic_order": "antiferromagnetic"}, "notes_on_the_results": {"notes": ["By Löwdin's projections, O5's p orbital along the axis of Vzz holds 1.55 electrons, and the two across it 1.79 each on average; O6's p orbital along the axis of Vzz holds 1.55 electrons, and the two across it 1.78 each on average; O7's p orbital along the axis of Vzz holds 1.55 electrons, and the two across it 1.78 each on average. These counts move charge from anions to cations, so they compare only between sites with like neighbours, and to about 0.03 electron. In our tests such counts followed large changes of a gradient, but not always those of about 10%.", "The gradients are those of the magnetic state, whose order, uneven filling of the orbitals or slight distortion can give a site a gradient or an asymmetry that the structure's symmetry forbids. Where it makes a site's atoms differ, the largest is given. Vzz runs from −1.32 to −1.16 at Ca, from −4.93 to −4.06 at W2, from +0.90 to +1.00 at P1 and from −2.51 to +2.68 at P2. An NQR line leaves out the hyperfine field of that order, which would split it.", "Where the asymmetry is near 1, Vzz's sign and axis say little.", "The remaining notes are on the crystal's structure and ground state.", "The lowest calculated mixture of competing phases rests on the fitted energy of W, with which that metal's compounds are usually off by 0.1 eV for each of its atoms, and seldom by over 0.3. Alloys and other metal-rich compounds of W are left out in r²SCAN+U, and one of them might lower the mixture.", "In rougher runs, whose k-points may differ, another magnetic order lies only 1.2 meV per W above the one that is given, and has a gap in r²SCAN+U that is about 0.3 eV narrower.", "In its magnetic order, a distortion strains the crystal by up to 0.2% and shifts atoms by up to 0.05 Å, which is averaged out in the structure that is given.", "A U works against bonds between atoms of Mo or W, and favours moments in their place. In this crystal, atoms of Mo or W have moments, and their polyhedra share edges or faces. Not all such neighbours really bond. But if these do, their moments, their couplings and the gap may be false, and a form with shorter bonds may be more stable. An oxide may also seem much more stable than it is: of 36 with such moments, the U lowered the energy above the hull in 28, and by over 100 meV per atom in 11."]}, "run_times": {"this_property": ["r²SCAN+U single point with electric field gradients (112 atoms, 36 k-points, spin-polarised): 8.8 min on 32 vCPUs (Intel Xeon).", "r²SCAN+U single point (112 atoms, 36 k-points, spin-polarised): 11 min on 32 vCPUs (Intel Xeon).", "Together these used 10 vCPU-hours."]}}